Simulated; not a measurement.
{"material": "amorphous Ta₄₃Zr₃₈Ti₁₉ oxide", "nominal_atomic_percent": {"O": 68.9, "Ta": 13.37, "Ti": 5.91, "Zr": 11.82}, "how_its_cells_were_made": "The learned potential PET-MAD-S 1.6 cooled 6 melts of about 102 atoms (starting temperature 4200 to 4400 K) at 91 to 97 K/ps, with its pressure corrected to DFT's, to 45% of their starting temperature, and then to 300 K in a few ps. VASP, in r²SCAN+rVV10 without spin, then relaxed each glass's atoms and volume at 0 K. Springs kept the hot anions from pairing. So fast a quench leaves more disorder than a real glass has, and the composition may really crystallise or unmix.", "cell": "Number 2 of 6. One cell's values scatter about the glass's.", "atoms_in_the_cell": {"O": 71, "Ta": 14, "Ti": 6, "Zr": 12}, "structure": {"method": "A learned potential's quench, last relaxed in r²SCAN+rVV10 by our DFT code.", "cubic_cell_side_angstrom": 10.796, "positions_angstrom": {"O": [[0.58, 10.34, 3.28], [10.71, 4.67, 10.48], [8.7, 0.18, 2.11], [3.38, 1.23, 9.51], [2.75, 9.11, 3.47], [7.84, 1.96, 0.07], [1.09, 6.89, 4.02], [2.7, 6.93, 1.46], [10.12, 2.11, 7.12], [3.81, 0.49, 6.64], [10.23, 1.02, 9.41], [6.04, 6.23, 1.68], [6.46, 4.0, 3.99], [1.4, 4.89, 2.02], [2.72, 10.3, 0.56], [7.06, 5.59, 7.51], [5.64, 10.56, 0.81], [3.73, 1.79, 3.47], [4.58, 8.06, 10.65], [5.65, 9.75, 5.87], [7.46, 8.33, 7.84], [8.41, 9.91, 10.32], [4.59, 2.75, 5.73], [5.1, 3.21, 0.07], [8.72, 3.71, 8.68], [0.57, 8.11, 1.67], [3.7, 3.35, 8.06], [6.11, 7.64, 4.71], [2.5, 2.48, 0.87], [9.88, 5.97, 2.01], [6.42, 2.76, 8.31], [4.76, 7.66, 7.71], [8.51, 3.68, 5.89], [0.88, 7.9, 6.62], [8.74, 6.69, 5.68], [4.05, 6.93, 3.66], [2.86, 4.97, 10.44], [5.5, 10.27, 8.86], [7.94, 6.4, 3.25], [9.96, 8.44, 4.3], [2.71, 5.66, 7.23], [0.44, 10.63, 5.78], [5.16, 10.06, 3.39], [1.89, 2.72, 6.29], [7.93, 4.97, 0.39], [10.71, 4.59, 7.27], [0.93, 2.76, 3.3], [8.3, 0.65, 7.99], [3.96, 4.68, 2.34], [9.54, 1.76, 4.53], [6.65, 1.37, 3.29], [1.38, 0.45, 8.12], [7.67, 9.75, 4.06], [2.58, 4.47, 4.42], [10.36, 4.84, 4.48], [7.22, 7.37, 10.15], [9.55, 7.39, 0.08], [1.45, 2.83, 9.2], [7.35, 8.53, 1.72], [6.99, 1.62, 5.74], [8.72, 3.36, 2.62], [10.24, 9.29, 8.48], [4.9, 5.39, 5.58], [3.22, 8.72, 5.95], [10.59, 2.12, 0.72], [3.16, 9.35, 8.69], [0.22, 10.48, 0.63], [9.39, 6.61, 8.36], [5.44, 5.47, 9.68], [1.43, 7.24, 9.56], [8.95, 10.08, 6.14]], "Ta": [[6.85, 10.21, 2.29], [8.03, 6.64, 1.21], [3.54, 4.33, 6.15], [8.88, 8.29, 9.31], [6.18, 6.81, 8.58], [4.41, 8.66, 4.45], [9.2, 0.66, 0.24], [4.34, 9.87, 10.38], [10.22, 0.13, 7.49], [2.75, 3.12, 2.7], [7.77, 2.72, 4.09], [3.47, 3.25, 9.97], [7.91, 2.31, 7.32], [9.82, 6.54, 3.95]], "Ti": [[2.44, 6.03, 3.14], [8.93, 5.45, 7.11], [1.41, 9.59, 1.84], [2.69, 1.62, 7.59], [4.55, 9.69, 7.48], [10.63, 3.72, 8.9]], "Zr": [[4.34, 6.08, 0.61], [5.13, 1.11, 4.93], [0.84, 6.47, 0.43], [1.37, 0.98, 10.32], [7.63, 8.62, 5.77], [1.25, 8.91, 4.96], [9.58, 10.58, 4.15], [2.34, 7.51, 7.83], [5.87, 5.84, 3.74], [0.08, 3.13, 5.45], [10.47, 3.76, 1.79], [6.94, 3.56, 10.11]]}}, "density": {"method": "The volume that VASP's r²SCAN+rVV10 gave after the learned potential's quench.", "known_error": "It was 4% from the measured density (root mean square) in 45 oxide glasses and dense films.", "g_per_cm3": 6.67}, "thermal_conductivity": {"method": "Calculated by the harmonic theory of Allen and Feldman, in r²SCAN+rVV10 without spin, by our plane-wave PAW DFT code. That relaxed the cell's atoms again at its volume, to 0.003 eV/Å, and found its force constants by perturbation theory, at 500 eV and Γ. They were interpolated to 4×4×4 wavevectors, with the long-ranged forces of the Born charges. A mode's diffusivity sums its couplings to the others by the heat flux, and we gave that sum's delta function a Gaussian's standard deviation of 1.1 meV, which is four spacings of the lower half of the modes. The modes have Bose–Einstein statistics, and the structure is frozen at every temperature. Anharmonicity, the long free paths of sound waves, any electrons' heat and a film's interfaces are left out.", "known_error": "It usually reads low, and it failed its check on films. For about 55 bulk oxide glasses at room temperature, it gave a median 0.8 of the measured value, and 0.65 to 1.1 for eight in ten. About a quarter of those were measured as diffusivities, which we multiplied by our own heat capacities. For 19 oxide and nitride films the median was 0.8 too, but that range was 0.5 to 1.6, and it predicted the changes between one laboratory's films no better than assuming none. In–Zn and In–Ga–Zn oxides read 0.45 to 0.75, and no oxide of Hf or Zr could be checked. Other temperatures are nearly unchecked, and the cold values can be much lower still, as Si₃N₄'s was at 100 K.", "cautions": ["Some of these results are doubtful; see the notes after them."], "at_300_k_w_per_m_k": 0.901, "along_x_y_and_z_at_300_k_w_per_m_k": [0.849, 0.89, 0.963], "by_temperature_w_per_m_k": {"100 K": 0.432, "150 K": 0.606, "200 K": 0.736, "250 K": 0.831, "300 K": 0.901, "400 K": 0.991, "500 K": 1.04, "600 K": 1.07}, "notes_on_the_results": {"cautions": ["In this cell, some interpolated modes away from Γ are imaginary, and are left out."]}}, "dielectric_response": {"method": "Perturbation theory in r²SCAN+rVV10 by our DFT code, on a shifted 2×2×2 mesh, with the ions' part from the harmonic modes at Γ. One soft mode can dominate that part in a cell.", "known_error": "These weren't themselves checked against measurements. In 356 oxide cells both constants were a median 2% above those of a method in VASP, whose static constant erred by about 25% against measured oxides. That one was 1.6 to 1.8 times too high for five of nine films with much La or Zr, and only 0.4 to 0.6 of the four highest measured constants, those of Nb₂O₅, SrTa₂O₆, LaLuO₃ and a bismuth borate.", "electronic_dielectric_constant": 4.87, "static_dielectric_constant": 27.0, "mean_born_charges_e": {"O": -2.59, "Ta": 6.27, "Ti": 4.97, "Zr": 5.51}}, "run_times": ["r²SCAN+rVV10 relaxation, perturbation theory with a field and Allen–Feldman sums in our DFT code (103 atoms): 598 s on 16 vCPUs (AMD EPYC)."]}